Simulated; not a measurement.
{"formula": "BaUTe4", "space_group": "C2/m", "property": "band gap", "method": {"name": "HSE06, without phonons or spin–orbit coupling", "program": "dft", "known_error": "In our tests HSE06 left no gap in two magnets that are measured to have one of about 1 eV or more."}, "notes": ["The calculation keeps the crystal's symmetry, so it could miss a gap that needs orbitals or charges to order, or atoms to pair.", "The remaining notes are on the crystal's structure and ground state.", "A partly filled 5f shell has several states in r²SCAN, and a calculation can end in one that is up to 0.1 eV per atom above the lowest, with another gap and another ranking of the magnetic orders. In our tests, r²SCAN's volumes for metals with moments on uranium ran from 4% too small to 7% too large.", "DFT can miss strong correlation in the 5f bands of uranium, so the real states at the Fermi level may be quite different.", "r²SCAN+rVV10 can give a metal moments that are too large, or that the real one lacks, and can choose the wrong order."], "caution": "The crystal's structure or ground state is in some doubt; see the notes after the results.", "values": {"band_gap_eV": 0.0}, "structure": {"cell": {"a": 16.161, "b": 6.309, "c": 10.456, "beta": 128.88}, "sites": [["Ba", "4i", 0.1014, 0, 0.3057], ["U", "4i", 0.3604, 0, 0.2242], ["Te", "4i", 0.0988, 0, 0.6534], ["Te", "4i", 0.3882, 0, 0.552], ["Te", "8j", 0.1422, 0.2493, 0.0426]], "relaxed_in": "r²SCAN+rVV10", "starting_structure": "a calculated one from the Materials Project"}, "ground_state": {"method": "r²SCAN+rVV10", "program": "dft", "energy_above_hull_meV_per_atom": 0, "band_gap_eV": 0.0, "band_gap_with_spin_orbit_eV": 0.0, "magnetic_order": "ferromagnetic", "kind_of_order_is_decided_in_this_method": false}, "notes_on_the_results": {"notes": ["Neither spin has a gap at the Fermi level in HSE06.", "The remaining notes are on the crystal's structure and ground state.", "The ground state's moments on uranium are the spins alone, without the orbital moments that spin–orbit coupling brings. The real moments on uranium, and their order, may be quite different, and in many such metals they vanish.", "The magnetic order is undecided, since the lowest states are too close to rank with confidence.", "Spin–orbit coupling takes the ground state's density of states at the Fermi level from 0.44 to 0.23 per eV per atom."]}, "run_times": {"this_property": ["HSE06 single point with band energies, 3 runs (12 atoms, 45 k-points, bands at 8 k-points, spin-polarised): 27 to 41 min each on 32 vCPUs (AMD EPYC), summing to 1.7 h.", "PBEsol+U single point, 3 runs (12 atoms, 12 k-points, spin-polarised): 15 s to 6.5 min each on 4 vCPUs (AMD EPYC), summing to 7.2 min.", "PBEsol+U search for the lowest filling of the orbitals (12 atoms, 12 k-points, spin-polarised, light settings): 5.8 min on 4 vCPUs (AMD EPYC).", "HSE06 single point with band energies, with its SCF unconverged, 2 runs (12 atoms, 45 k-points, bands at 8 k-points, spin-polarised): 2.6 to 3.9 min each on 32 vCPUs (AMD EPYC).", "Together these used 59 vCPU-hours."]}}